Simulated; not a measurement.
{"material": "amorphous Si₅₈Y₃₇Al₅ oxynitride with 44% N", "nominal_atomic_percent": {"Al": 2.03, "N": 26.17, "O": 33.3, "Si": 23.51, "Y": 15.0}, "how_its_cells_were_made": "The learned potential PET-MAD-S 1.6 cooled 6 melts of about 99 atoms (starting temperature 3800 to 4300 K) at 84 to 94 K/ps, with its pressure corrected to DFT's, to 45% of their starting temperature, and then to 300 K in a few ps. VASP, in r²SCAN+rVV10 without spin, then relaxed each glass's atoms and volume at 0 K. Springs kept the hot anions from pairing. So fast a quench leaves more disorder than a real glass has, and the composition may really crystallise or unmix.", "cell": "Number 6 of 6. One cell's values scatter about the glass's.", "atoms_in_the_cell": {"Al": 2, "N": 25, "O": 32, "Si": 22, "Y": 15}, "structure": {"method": "A learned potential's quench, last relaxed in r²SCAN+rVV10 by our DFT code.", "cubic_cell_side_angstrom": 10.687, "positions_angstrom": {"Al": [[9.54, 1.4, 5.7], [3.7, 7.62, 9.82]], "N": [[0.43, 7.26, 4.98], [1.38, 2.56, 2.5], [4.06, 3.32, 6.73], [8.87, 0.28, 8.61], [3.97, 1.46, 9.15], [6.14, 8.87, 1.78], [10.67, 0.13, 2.04], [2.79, 0.97, 6.7], [6.88, 1.68, 3.37], [3.42, 3.2, 0.53], [0.12, 0.23, 6.28], [5.5, 7.42, 9.45], [2.59, 9.17, 5.75], [8.0, 10.53, 0.65], [3.9, 9.51, 9.53], [7.32, 6.24, 1.36], [8.4, 8.66, 6.84], [1.95, 0.58, 4.2], [7.45, 6.36, 8.1], [4.06, 1.99, 2.97], [0.89, 4.39, 4.41], [3.0, 7.77, 3.55], [7.83, 0.64, 5.91], [10.08, 1.94, 4.01], [2.52, 0.55, 0.96]], "O": [[1.5, 0.14, 9.52], [10.48, 9.59, 10.5], [5.84, 3.29, 9.58], [9.23, 6.14, 3.13], [7.92, 10.01, 3.55], [5.47, 1.49, 0.79], [10.0, 6.25, 0.58], [8.92, 8.34, 2.02], [6.92, 3.7, 6.96], [5.44, 10.39, 4.8], [2.79, 7.74, 0.74], [5.44, 8.0, 6.68], [1.9, 3.03, 8.24], [6.42, 10.45, 8.02], [5.61, 4.71, 4.93], [2.53, 5.42, 1.83], [9.97, 6.94, 8.47], [9.44, 2.62, 7.06], [9.56, 3.72, 2.23], [5.03, 5.62, 7.32], [0.53, 5.17, 6.9], [6.74, 7.05, 3.81], [1.47, 5.01, 10.16], [2.38, 7.23, 8.73], [8.61, 3.83, 9.56], [10.53, 1.72, 10.65], [8.23, 8.57, 9.6], [2.84, 6.42, 5.82], [3.99, 5.54, 10.16], [6.24, 3.74, 1.92], [9.13, 5.55, 5.44], [4.78, 6.51, 2.17]], "Si": [[0.11, 3.42, 3.34], [0.16, 5.6, 5.34], [0.69, 0.33, 0.48], [2.86, 4.79, 0.33], [7.72, 9.47, 1.97], [1.7, 10.64, 5.81], [8.96, 10.02, 10.01], [6.24, 7.24, 2.22], [0.68, 1.03, 3.23], [2.06, 7.69, 5.05], [2.85, 2.1, 1.74], [3.17, 6.91, 2.11], [5.89, 6.97, 7.88], [3.07, 0.18, 9.99], [5.65, 2.27, 2.35], [3.23, 2.21, 7.74], [4.71, 2.44, 10.34], [8.92, 6.72, 1.68], [5.47, 4.21, 6.5], [7.94, 10.23, 7.26], [6.9, 0.39, 4.49], [8.55, 7.66, 8.19]], "Y": [[2.52, 5.27, 7.77], [9.0, 7.87, 4.68], [0.68, 7.48, 10.02], [8.81, 1.52, 2.02], [3.69, 10.09, 3.44], [0.29, 1.39, 8.17], [10.33, 4.0, 0.15], [7.51, 4.76, 3.47], [6.4, 5.34, 10.21], [7.49, 2.18, 8.39], [6.04, 9.5, 10.17], [2.79, 2.73, 4.76], [9.07, 4.82, 7.51], [4.36, 9.94, 7.14], [4.81, 6.78, 4.97]]}}, "density": {"method": "The volume that VASP's r²SCAN+rVV10 gave after the learned potential's quench.", "known_error": "It was 4% from the measured density (root mean square) in 45 oxide glasses and dense films.", "g_per_cm3": 3.9}, "thermal_conductivity": {"method": "Calculated by the harmonic theory of Allen and Feldman, in r²SCAN+rVV10 without spin, by our plane-wave PAW DFT code. That relaxed the cell's atoms again at its volume, to 0.003 eV/Å, and found its force constants by perturbation theory, at 500 eV and Γ. They were interpolated to 4×4×4 wavevectors, with the long-ranged forces of the Born charges. A mode's diffusivity sums its couplings to the others by the heat flux, and we gave that sum's delta function a Gaussian's standard deviation of 1.5 meV, which is four spacings of the lower half of the modes. The modes have Bose–Einstein statistics, and the structure is frozen at every temperature. Anharmonicity, the long free paths of sound waves, any electrons' heat and a film's interfaces are left out.", "known_error": "It usually reads low, and it failed its check on films. For about 55 bulk oxide glasses at room temperature, it gave a median 0.8 of the measured value, and 0.65 to 1.1 for eight in ten. About a quarter of those were measured as diffusivities, which we multiplied by our own heat capacities. For 19 oxide and nitride films the median was 0.8 too, but that range was 0.5 to 1.6, and it predicted the changes between one laboratory's films no better than assuming none. In–Zn and In–Ga–Zn oxides read 0.45 to 0.75, and no oxide of Hf or Zr could be checked. Other temperatures are nearly unchecked, and the cold values can be much lower still, as Si₃N₄'s was at 100 K.", "at_300_k_w_per_m_k": 0.798, "along_x_y_and_z_at_300_k_w_per_m_k": [0.763, 0.792, 0.84], "by_temperature_w_per_m_k": {"100 K": 0.372, "150 K": 0.529, "200 K": 0.646, "250 K": 0.733, "300 K": 0.798, "400 K": 0.885, "500 K": 0.938, "600 K": 0.971}}, "dielectric_response": {"method": "Perturbation theory in r²SCAN+rVV10 by our DFT code, on a shifted 2×2×2 mesh, with the ions' part from the harmonic modes at Γ. One soft mode can dominate that part in a cell.", "known_error": "These weren't themselves checked against measurements. In 356 oxide cells both constants were a median 2% above those of a method in VASP, whose static constant erred by about 25% against measured oxides. That one was 1.6 to 1.8 times too high for five of nine films with much La or Zr, and only 0.4 to 0.6 of the four highest measured constants, those of Nb₂O₅, SrTa₂O₆, LaLuO₃ and a bismuth borate.", "electronic_dielectric_constant": 3.75, "static_dielectric_constant": 15.0, "mean_born_charges_e": {"Al": 2.67, "N": -2.44, "O": -2.14, "Si": 3.14, "Y": 3.68}}, "run_times": ["r²SCAN+rVV10 relaxation, perturbation theory with a field and Allen–Feldman sums in our DFT code (96 atoms): 414 s on 16 vCPUs (AMD EPYC)."]}